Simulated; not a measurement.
{"formula": "TaNb3Ir4", "space_group": "Pmma", "property": "relaxed structure and formation energy", "method": {"name": "r²SCAN", "program": "dft", "known_error": "On alloys and other crystals with few anions or none in our tests, it missed measured formation enthalpies by 0.05 eV per atom and volumes by 1.5% on average. Its competing phases and elements may have used any of our builds. Put on one zero, their energies agreed within 0.13 meV per atom in nine of ten, but about one magnetic run in fifty ended in another state."}, "notes": ["A learned potential took the relaxation's first steps, and DFT finished it. No distortion of lower symmetry was looked for, except any that an order of spins or orbitals brings, so the crystal may be unstable against one.", "The values with spin–orbit coupling rest on a further run, with no atom moved. All the others leave it out.", "The hull is built from a list of measured and predicted phases of these elements, in the same method. Most of those were relaxed by a learned potential and then loosely by DFT, which in a few left the potential's cell as it was.", "In our tests the cohesive energies of 22 transition metals missed by 0.4 eV per atom on average, and a compound carries its elements' errors in proportion.", "The states at the Fermi level are averaged over about 0.1 eV.", "A label such as Nb1 counts that element's sites, in the structure's order.", "The formation energy is relative to bcc Ta, bcc Nb and fcc Ir.", "Our list of phases has no other structure of this formula, so none was compared."], "structure": {"cell": {"a": 9.151, "b": 5.709, "c": 4.86}, "sites": [["Ta", "2a", 0, 0, 0], ["Nb", "2b", 0, 0.5, 0], ["Nb", "2e", 0.25, 0, 0.3715], ["Nb", "2f", 0.25, 0.5, 0.372], ["Ir", "4h", 0, 0.2493, 0.5], ["Ir", "4k", 0.25, 0.249, 0.8641]], "relaxed_in": "r²SCAN", "before_relaxation": {"source": "a calculated one from the Alexandria database", "space_group": "Pmma", "cell": {"a": 9.226, "b": 5.736, "c": 4.888}, "sites": [["Ta", "2a", 0, 0, 0], ["Nb", "2b", 0, 0.5, 0], ["Nb", "2e", 0.25, 0, 0.3699], ["Nb", "2f", 0.25, 0.5, 0.37], ["Ir", "4h", 0, 0.2493, 0.5], ["Ir", "4k", 0.25, 0.249, 0.8643]]}}, "values": {"formation_energy_eV_per_atom": -0.584, "energy_above_hull_meV_per_atom": 35, "cohesive_energy_eV_per_atom": 7.55, "band_gap_eV": 0.0, "states_at_fermi_level_per_eV_per_atom": 0.85, "unenhanced_sommerfeld_coefficient_mJ_per_K2_per_mol_of_atoms": 2.0, "density_g_per_cm3": 16.07, "volume_Å3_per_atom": 15.87, "magnetic_order": "none", "formation_energy_with_spin_orbit_eV_per_atom": -0.585, "band_gap_with_spin_orbit_eV": 0.0, "states_at_fermi_level_with_spin_orbit_per_eV_per_atom": 0.86, "dimensions_of_bonding": 3, "is_polar": false, "nearest_neighbours_Å": {"Nb–Ir": 2.77, "Ta–Ir": 2.77}, "neighbours": {"Ta": "8 Ir (4 at 2.77 and 4 at 2.82 Å) and 4 Nb (2 at 2.85 and 2 at 2.91 Å) [cuboctahedron]", "Nb1": "8 Ir (4 at 2.78 and 4 at 2.82 Å), 2 Ta at 2.85 Å and 2 Nb at 2.92 Å [cuboctahedron]", "Nb2": "8 Ir (4 at 2.77, 2 at 2.78 and 2 at 2.85 Å), 2 Nb at 2.85 Å and 2 Ta at 2.91 Å [anticuboctahedron]", "Nb3": "8 Ir (4 at 2.77, 2 at 2.79 and 2 at 2.85 Å) and 4 Nb (2 at 2.85 and 2 at 2.92 Å) [anticuboctahedron]", "Ir1": "6 Nb (4 at 2.77 and 2 at 2.82 Å), 2 Ta at 2.82 Å and 4 Ir (1 at 2.85, 1 at 2.86 and 2 at 2.89 Å) [cuboctahedron]", "Ir2": "2 Ta at 2.77 Å, 6 Nb (3 at 2.78, 1 at 2.79 and 2 at 2.85 Å) and 4 Ir (1 at 2.84, 1 at 2.87 and 2 at 2.89 Å) [anticuboctahedron]"}, "lowest_mixture_of_other_formulas": [{"formula": "Nb3Ir", "space_group": "Pm-3n", "share_of_atoms": 0.5, "formation_energy_eV_per_atom": -0.487, "structure_is_from": "the Materials Project"}, {"formula": "TaIr3", "space_group": "Pm-3m", "share_of_atoms": 0.5, "formation_energy_eV_per_atom": -0.751, "structure_is_from": "the Materials Project"}], "energy_above_that_mixture_meV_per_atom": 35}, "notes_on_the_results": {"notes": ["No lower state came from starting with parallel or opposed spins."]}, "run_times": {"relaxation_and_ground_state": ["The learned potential PET-MAD, first guess at the structure, which DFT may not use (16 atoms): 11 s on 4 vCPUs (AMD EPYC).", "r²SCAN single point, 3 runs (16 atoms): from 21 s (144 k-points, light settings) to 50 s (36 k-points, spin-polarised) on 4 vCPUs (Intel Xeon), summing to 93 s.", "r²SCAN single point, 19 runs: from 8 s (16 atoms, 120 k-points, spin-polarised, light settings) to 45 s (32 atoms, 72 k-points, spin-polarised, light settings) on 16 vCPUs, summing to 5.6 min.", "r²SCAN relaxation, 2 runs (16 atoms): 19 s (336 k-points, 5 steps) and 21 s (150 k-points, 6 steps) on 16 vCPUs.", "r²SCAN single point with band energies (16 atoms, 180 k-points, bands at 170 k-points): 16 s on 16 vCPUs (AMD EPYC).", "r²SCAN single point with density of states (16 atoms, 90 k-points, 720-point k-mesh for the density of states): 17 s on 16 vCPUs (AMD EPYC).", "r²SCAN+SOC single point with density of states (16 atoms, 90 k-points, 720-point k-mesh for the density of states): 46 s on 16 vCPUs (AMD EPYC).", "Together these used 2.1 vCPU-hours."]}}